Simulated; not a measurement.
{"formula": "Ni5(TeO3)4Br2", "space_group": "C2/c", "property": "magnetic ground state among collinear orders", "method": {"name": "r²SCAN+U+rVV10 (U = 2.4 eV on Ni)", "program": "dft", "known_error": "On oxides and halides with a U in our tests, it told rightly whether a magnet has a net moment or is an antiferromagnet in 158 of 184, missed measured ordered moments by 0.3 μB on average, and gave an order to 10 of 11 that really have none. Its competing phases and elements may have used any of our builds. Put on one zero, their energies agreed within 0.13 meV per atom in nine of ten, but about one magnetic run in fifty ended in another state."}, "notes": ["The moments are spins alone, and a site's is that within a sphere whose radius is about 0.4 of its atom's shortest bond.", "A label such as Ni1 counts that element's sites, in the structure's order.", "The values with spin–orbit coupling rest on a further run, with no atom moved and the spins started along c. All the others leave it out.", "In our tests on oxides of divalent Mn or Ni, the gap in r²SCAN with a U was mostly too narrow, by up to 1.8 eV."], "caution": "Some of these results are doubtful; see the notes after them.", "values": {"magnetic_order": "antiferromagnetic", "kind_of_order_is_decided_in_this_method": true, "net_moment_μB_per_formula_unit": 0.0, "site_moments_μB": {"Ni1": [1.7, -1.7], "Ni2": [1.69, -1.69], "Ni3": [1.68, -1.68], "Br": [0.03, -0.03], "O1": [0.04, -0.04], "O4": [0.04, -0.04], "O5": [0.06, -0.06], "O6": [0.03, -0.03]}, "with_spin_orbit": {"sizes_of_spin_moments_μB": {"Ni": 1.68}}, "without_it_on_the_same_k_points": {"sizes_of_spin_moments_μB": {"Ni": 1.69}}, "list_of_orders": [{"order": "the ground state's order (spins opposed in none of the Ni2–Ni3 pairs at 2.79 Å, all of the Ni1–Ni3 pairs at 2.96 Å, none of the Ni2–Ni2 pairs at 4.36 Å, all at 4.40 Å and all of the Ni3–Ni3 pairs at 6.09 Å)", "energy_meV_per_magnetic_atom": -6.3}, {"order": "spins opposed in none of the Ni2–Ni3 pairs at 2.79 Å, all of the Ni1–Ni3 pairs at 2.96 Å, none of the Ni2–Ni2 pairs at 4.36 Å, all at 4.40 Å and none of the Ni3–Ni3 pairs at 6.09 Å", "energy_meV_per_magnetic_atom": -5.8}, {"order": "spins opposed in none of the Ni2–Ni3 pairs at 2.79 Å, half of the Ni1–Ni3 pairs at 2.96 Å, none of the Ni2–Ni2 pairs at 4.36 Å, all at 4.40 Å and all of the Ni3–Ni3 pairs at 6.09 Å", "energy_meV_per_magnetic_atom": -5.4}, {"order": "spins opposed in all of the Ni2–Ni3 pairs at 2.79 Å, none of the Ni1–Ni3 pairs at 2.96 Å, none of the Ni2–Ni2 pairs at 4.36 Å, none at 4.40 Å and none of the Ni3–Ni3 pairs at 6.09 Å", "energy_meV_per_magnetic_atom": -4.6}, {"order": "parallel spins", "energy_meV_per_magnetic_atom": 0}]}, "structure": {"cell": {"a": 20.033, "b": 5.234, "c": 16.198, "beta": 124.44}, "sites": [["Ni", "4e", 0, 0.2455, 0.25], ["Ni", "8f", 0.0095, 0.2184, 0.6225], ["Ni", "8f", 0.0859, 0.2152, 0.4701], ["Te", "8f", 0.1225, 0.3182, 0.1361], ["Te", "8f", 0.1449, 0.2853, 0.8794], ["Br", "8f", 0.2382, 0.3002, 0.5994], ["O", "8f", 0.0398, 0.1681, 0.1443], ["O", "8f", 0.0631, 0.4958, 0.3687], ["O", "8f", 0.0686, 0.379, 0.5685], ["O", "8f", 0.0753, 0.007, 0.8538], ["O", "8f", 0.0914, 0.1454, 0.017], ["O", "8f", 0.113, 0.3362, 0.7495]], "relaxed_in": "r²SCAN+U+rVV10 (U = 2.4 eV on Ni)", "starting_structure": "a measured one from the Crystallography Open Database"}, "ground_state": {"method": "r²SCAN+U+rVV10", "program": "dft", "energy_above_hull_meV_per_atom": 5}, "notes_on_the_results": {"notes": ["By their coarse meshes of k-points, the list's energies can be several meV off.", "Spins are parallel out to 2.79 Å, and opposed in all of the Ni1–Ni3 pairs at 2.96 Å and in all of the Ni1–Ni2 pairs at 3.26 Å.", "This is the lowest state found from 77 collinear starts. The list's distances and energies, per Ni, are from rougher runs with fewer k-points, on the structure relaxed from parallel spins. With the two compared states relaxed and with the full k-points, this state lies 6.4 meV per Ni below parallel spins. The list leaves out further states, from −5.1 up."]}}